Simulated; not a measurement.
{"formula": "La2NiBi", "space_group": "Pnma", "property": "orbital make-up of the electronic states", "method": {"name": "r²SCAN+rVV10, with Löwdin's projections of the states", "program": "our DFT code", "known_error": "In our tests on 61 crystals, our DFT code and VASP agreed within 0.05 eV on a centre and 1 point on a share nine times in ten, but another choice of orbitals often changes a share by 10 to 60% of itself, and typically moves a centre by 0.1 eV, or by 0.3 for an early metal's d and 0.7 for a metal's p."}, "notes": ["Our DFT code projects the states on free atoms' orbitals, made orthogonal by Löwdin's method, and our own script averages over energy, so counts and shares are approximate.", "A shell's centre is the mean energy of the middle 80% of its filled states, over all its element's atoms, and its marks are the means around their 10% and 90% points. Its count includes its share of the bonds, so a formally empty shell has one too.", "Energies are from the Fermi level, and states are counted down to −12 eV, or −17 for La 5d, Bi 6s and Bi 6p. A shell may have gaps between its marks, so its centre is a mean and needn't be a level. Weight in a distant band can pull a mark far out, and the centre too.", "Densities of states are of both spins, and are converged to about 5%, except beside narrow peaks and in dips. Those at the Fermi level are averaged over about 0.1 eV, so beside a steep edge they take in its tail.", "The rest of the states lies in shells that aren't named, such as most elements' outer s, or in no orbital, as between the atoms. Most metals' empty p shells aren't projected on, so their neighbours' counts and shares take in part of that weight.", "The d shell of La is wide enough to take in part of the neighbours' states, so its weight in the filled states and at the Fermi level can be too high.", "The f shell of La is empty in the free atom, so its count is mixed in from other states, and its weight in the filled states and at the Fermi level depends much on the projection.", "These states are calculated without spin–orbit coupling, which would split Bi 6p."], "caution": "The crystal's structure or ground state is in some doubt; see the notes after the results.", "values": {"filled_shells": {"La 5d": {"electrons_per_atom": 2.2, "centre_eV": -1.99, "lower_mark_eV": -4.9, "upper_mark_eV": -0.3}, "La 4f": {"electrons_per_atom": 0.2, "centre_eV": -1.58, "lower_mark_eV": -3.1, "upper_mark_eV": -0.3}, "Ni 3d": {"electrons_per_atom": 8.8, "centre_eV": -1.83, "lower_mark_eV": -2.7, "upper_mark_eV": -0.8}, "Bi 6s": {"electrons_per_atom": 1.6, "centre_eV": -10.91, "lower_mark_eV": -11.1, "upper_mark_eV": -10.3}, "Bi 6p": {"electrons_per_atom": 3.7, "centre_eV": -2.49, "lower_mark_eV": -3.7, "upper_mark_eV": -1.1}}, "states_at_the_fermi_level_per_eV_per_atom": 0.21, "mean_states_per_eV_per_atom_in_ranges_from_the_fermi_level": {"−1.5 to 0 eV": 0.94, "−0.3 to 0 eV": 0.7, "0 to 0.3 eV": 0.52, "0 to 1.5 eV": 0.88}, "shares_at_the_fermi_level_percent": {"La 5d": 61, "Ni 3d": 14, "Bi 6p": 6, "La 4f": 6, "the rest": 12}, "states_at_the_fermi_level_per_eV_per_atom_of_its_element": {"La 5d": 0.26, "La 4f": 0.025, "Ni 3d": 0.12, "Bi 6s": 0.004, "Bi 6p": 0.051}}, "structure": {"cell": {"a": 8.366, "b": 4.616, "c": 11.891}, "sites": [["La", "4c", 0.0392, 0.25, 0.1973], ["La", "4c", 0.2757, 0.25, 0.9494], ["Ni", "4c", 0.4445, 0.25, 0.5168], ["Bi", "4c", 0.1674, 0.25, 0.6565]], "relaxed_in": "r²SCAN+rVV10", "starting_structure": "a calculated one from the Open Quantum Materials Database"}, "ground_state": {"method": "r²SCAN+rVV10", "program": "our DFT code", "energy_above_hull_meV_per_atom": 0, "magnetic_order": "antiferromagnetic"}, "notes_on_the_results": {"notes": ["Within 1.5 eV of the Fermi level the density of states, per eV and atom and averaged over about 0.1 eV, is highest (1.50) at −1.30 eV. It stays above half of that from −2.98 to −1.02 eV. Within 1.5 eV of the Fermi level it is lowest (0.20) at +0.05 eV.", "The remaining notes are on the crystal's structure and ground state.", "Only some starts reach its moments, and DFT often gives such a metal moments that the real one lacks, so this one's may not be real."]}, "run_times": {"this_property": ["Our DFT code, r²SCAN+rVV10 single point with density of states (16 atoms, 120 k-points, 672-point k-mesh for the density of states, spin-polarised): 6.0 min on 16 vCPUs (AMD EPYC)."]}}